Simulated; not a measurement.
{"formula": "FeCo4", "space_group": "C2/m", "property": "Bader charges", "method": {"name": "r²SCAN, with Bader's analysis of the density", "program": "our DFT code", "known_error": "In our tests on over 100 crystals, our DFT code's and VASP's mean charges of an element differed by 0.01 e in the median, and by about 0.3 e at most, in perchlorates, where our DFT code's match a calculation with all the electrons."}, "notes": ["A Bader charge is not an oxidation state: in a salt it's usually smaller, and in an alloy it also counts how the atoms share the space.", "Our own script averages the atoms' charges, and gives any maximum of the density on a bond between two like atoms of a non-metal or metalloid to those atoms.", "Electrons between the atoms, as in an electride, count as an atom's unless the density has a maximum there.", "The remaining notes are on the crystal's structure and ground state.", "r²SCAN puts the magnetic metals Cr, Fe and Co too low in energy beside many of their compounds, so one that has been made can seem unstable, most of all where that element is among its competing phases.", "r²SCAN can give a metal moments that are too large, or that the real one lacks, and can choose the wrong order."], "values": {"mean_charges_e": {"Fe": 0.2, "Co": -0.05}, "mean_basin_volumes_Å3": {"Fe": 10.8, "Co": 11.2}}, "structure": {"cell": {"a": 11.601, "b": 3.975, "c": 2.437, "beta": 98.12}, "sites": [["Fe", "2a", 0, 0, 0], ["Co", "4i", 0.2007, 0, 0.8078], ["Co", "4i", 0.4, 0, 0.6041]], "relaxed_in": "r²SCAN", "starting_structure": "a calculated one from the Alexandria database"}, "ground_state": {"method": "r²SCAN", "program": "our DFT code", "energy_above_hull_meV_per_atom": 24, "magnetic_order": "ferromagnetic"}, "run_times": {"this_property": ["Our DFT code, r²SCAN single point with Bader charges (5 atoms, 1,620 k-points, spin-polarised): 36 s on 16 vCPUs (AMD EPYC)."]}}